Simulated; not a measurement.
{"formula": "Na2NbReO6", "space_group": "P2_1/c", "property": "magnetic ground state among collinear orders", "method": {"name": "r²SCAN", "program": "dft", "known_error": "On oxides and halides that come out as metals without a U in our tests, it told rightly whether a magnet has a net moment or is an antiferromagnet in 25 of 44, and gave moments to 32 of 38 that have no magnetic order. Its competing phases and elements may have used any of our builds. Put on one zero, their energies agreed within 0.13 meV per atom in nine of ten, but about one magnetic run in fifty ended in another state."}, "notes": ["The moments are spins alone, and a site's is that within a sphere whose radius is about 0.4 of its atom's shortest bond. That holds only a third to three quarters of a 4d or 5d ion's spin.", "The values with spin–orbit coupling rest on a further run, with no atom moved and the spins started along c. All the others leave it out.", "Without a U, r²SCAN can turn an insulating oxide or halide with moments into a metal.", "The magnetic orders were compared without spin–orbit coupling, which is strong on Re, and can change which is lowest.", "r²SCAN can give a metal moments that are too large, or that the real one lacks, and can choose the wrong order."], "caution": "Some of these results are doubtful; see the notes after them.", "values": {"magnetic_order": "antiferromagnetic", "kind_of_order_is_decided_in_this_method": true, "net_moment_μB_per_formula_unit": 0.0, "site_moments_μB": {"Re": [0.6, -0.6]}, "with_spin_orbit": {"sizes_of_spin_moments_μB": {"Re": 0.54}}, "without_it_on_the_same_k_points": {"sizes_of_spin_moments_μB": {"Re": 0.6}}, "list_of_orders": [{"order": "spins opposed in 2/3 of the Re–Re pairs at 5.46 Å (0.3 μB on Re)", "energy_meV_per_magnetic_atom": -13.3}, {"order": "the ground state's order (spins opposed in half of the Re–Re pairs at 5.46 Å)", "energy_meV_per_magnetic_atom": -6.4}, {"order": "parallel spins (0.3 μB on Re)", "energy_meV_per_magnetic_atom": 0}, {"order": "no moments", "energy_meV_per_magnetic_atom": 2.3}]}, "structure": {"cell": {"a": 5.44, "b": 5.466, "c": 9.465, "beta": 125.08}, "sites": [["Na", "4e", 0.2507, 0.018, 0.7499], ["Nb", "2a", 0, 0, 0], ["Re", "2d", 0.5, 0, 0.5], ["O", "4e", 0.2057, 0.0079, 0.2538], ["O", "4e", 0.2428, 0.7114, 0.0242], ["O", "4e", 0.3135, 0.219, 0.0242]], "relaxed_in": "r²SCAN", "starting_structure": "a calculated one from the Open Quantum Materials Database"}, "ground_state": {"method": "r²SCAN", "program": "dft", "energy_above_hull_meV_per_atom": 16}, "notes_on_the_results": {"notes": ["By their coarse meshes of k-points, the list's energies can be several meV off.", "Spins are opposed in all of the Re–Re pairs at 5.44 Å and in 2/5 at 5.47 Å. The spins form alternating (1 0 −2) layers, 4.5 Å apart.", "This is the lowest state found from ten collinear starts. The list's distances and energies, per Re, are from rougher runs with fewer k-points, on the structure relaxed from parallel spins. With the two compared states relaxed and with the full k-points, this state lies 17.2 meV per Re below the state without moments. The order that is lowest in the list has no final run to set against this one, so the pattern of the opposed spins is in doubt. The list leaves out further states, from −1.7 up."]}}